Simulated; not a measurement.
{"formula": "LaTaO4", "space_group": "Pbca", "property": "Seebeck coefficient against doping and temperature", "of": {"carriers": "holes"}, "method": {"name": "Boltzmann equation at a constant relaxation time, on HSE06's bands with spin–orbit coupling, as our own script fitted them to its levels and r²SCAN's", "program": "The DFT code and BoltzTraP2 26.3.1", "known_error": "In our only tests with gaps over 1 eV in r²SCAN, on three oxides and TiCoSb, whose gaps reach 2.2 eV, it fell short of all 14 measured coefficients, typically by a third. Our checks add no k-points between the lines that a note describes, so a value can occasionally be off by several times what they show, above all where many bands cross near an edge, as in a supercell."}, "notes": ["Each mass is that of one parabolic band with as many holes and the same conductivity or Seebeck coefficient.", "The values without an axis are for grains of all orientations side by side.", "While one sign of carrier conducts, the coefficient depends on how the relaxation time changes with energy, and not on its length. The second set of values has scattering in proportion to the density of states, which in doped crystals missed measurements by more, nearly always falling short, and sometimes had the wrong sign.", "Doping only moves the Fermi level in the static crystal's bands, which is crude at 10²¹ per cm³. Phonon drag and polarons are left out, and whether the crystal can be so doped or so heated isn't calculated.", "The remaining notes are on the crystal's structure and ground state.", "A real form can lie above another if it is made at high pressure or temperature. DFT can also misrank two forms, as r²SCAN puts rutile above anatase, and hcp Co above bcc.", "In a wide-gap oxide of Ti, V, Nb, Ta, Mo or W, the gap in r²SCAN is typically 0 to 15% below the measured edge of absorption, by our tests."], "caution": "Some of these results are doubtful; see the notes after them.", "values": {"net_doping_per_cm3": [1e+18, 1e+19, 1e+20, 1e+21], "seebeck_coefficient_microvolt_per_K": {"300 K": [536, 344, 198, 110], "600 K": [725, 527, 336, 172], "900 K": [792, 594, 397, 209]}, "seebeck_coefficient_with_scattering_by_density_of_states_microvolt_per_K": {"300 K": [427, 231, 50, -3], "600 K": [569, 371, 179, 33], "900 K": [655, 457, 261, 88]}, "seebeck_coefficient_by_axis_microvolt_per_K": {"a": {"300 K": [530, 338, 189, 97], "600 K": [705, 508, 317, 151], "900 K": [771, 573, 376, 189]}, "b": {"300 K": [639, 448, 286, 135], "600 K": [782, 584, 388, 200], "900 K": [823, 625, 427, 231]}, "c": {"300 K": [500, 307, 153, 98], "600 K": [693, 496, 309, 165], "900 K": [780, 582, 387, 208]}}, "conductivity_over_relaxation_time_1e18_per_ohm_m_s": {"300 K": [0.029, 0.28, 2.2, 13], "600 K": [0.015, 0.14, 1.4, 11], "900 K": [0.01, 0.1, 1.0, 9.0]}, "conductivity_over_relaxation_time_by_axis_1e18_per_ohm_m_s": {"a": {"300 K": [0.044, 0.43, 3.3, 19], "600 K": [0.02, 0.2, 1.9, 14], "900 K": [0.013, 0.13, 1.3, 11]}, "b": {"300 K": [0.013, 0.13, 1.3, 14], "600 K": [0.013, 0.13, 1.3, 12], "900 K": [0.011, 0.11, 1.1, 10]}, "c": {"300 K": [0.03, 0.28, 1.9, 8.0], "600 K": [0.011, 0.11, 1.0, 7.0], "900 K": [0.0069, 0.069, 0.68, 5.8]}}, "fermi_level_below_the_valence_band_top_eV": {"300 K": [-0.09, -0.03, 0.04, 0.13], "600 K": [-0.28, -0.16, -0.04, 0.1], "900 K": [-0.51, -0.33, -0.15, 0.04]}, "conductivity_mass_in_electron_masses": {"300 K": [0.98, 1.0, 1.3, 2.1], "600 K": [1.9, 1.9, 2.0, 2.5], "900 K": [2.7, 2.7, 2.8, 3.1]}, "seebeck_mass_in_electron_masses": {"300 K": [1.4, 1.4, 2.0, 4.0], "600 K": [3.0, 3.0, 3.2, 3.7], "900 K": [3.4, 3.4, 3.4, 3.5]}, "highest_power_factor_over_relaxation_time_1e10_W_per_m_K2_s": {"300 K": 16, "600 K": 33, "900 K": 39}, "doping_at_that_power_factor_per_cm3": {"300 K": 1e+21, "600 K": 1e+21, "900 K": 1e+21}, "seebeck_coefficient_at_that_power_factor_microvolt_per_K": {"300 K": 110, "600 K": 172, "900 K": 209}, "gap_of_these_bands_eV": 4.18}, "structure": {"cell": {"a": 7.523, "b": 7.962, "c": 11.1}, "sites": [["La", "8c", 0.247, 0.1275, 0.0262], ["Ta", "8c", 0.0003, 0.6156, 0.7503], ["O", "8c", 0.0021, 0.1265, 0.2472], ["O", "8c", 0.07, 0.122, 0.5801], ["O", "8c", 0.0685, 0.6266, 0.5793], ["O", "8c", 0.2499, 0.126, 0.8067]], "relaxed_in": "r²SCAN", "starting_structure": "a calculated one from the Materials Project"}, "ground_state": {"method": "r²SCAN", "program": "dft", "energy_above_hull_meV_per_atom": 19, "magnetic_order": "none"}, "notes_on_the_results": {"notes": ["The bands are r²SCAN's, corrected by a fit to HSE06's own levels at 47 k-points. Near the edges the fit misses a point that is left out of it by about 10 meV, on average.", "The bands have a gap of 4.18 eV, against a gap of 3.22 eV in r²SCAN with spin–orbit coupling. HSE06 places f bands only roughly, so these results would be unreliable if the narrow f bands of La lay near a band edge, which this calculation doesn't tell.", "Within 0.3 eV of their top, the valence bands have maxima at Γ (one valley), at Γ (one valley, 0.13 eV lower), at Γ (one valley, 0.18 eV lower) and at a point near k = (0.04, 0.25, 0.03) (2 valleys, 0.27 eV lower). Here k is in the reciprocal axes of the conventional cell. Valleys with a barrier of under 15 meV between them count as one. Where two bands cross, the interpolation can make the crossing look like a valley.", "The sums count the calculated bands' states within 1.2 eV of the band edges, with BoltzTraP2's limit on the Fermi function's argument (fd._FD_XMAX) set to 60. For the second set, our script finds the mean squared velocity at each energy in bins of 0.005 meV, on up to eight randomly shifted k-meshes.", "BoltzTraP2 interpolated the bands from 232 k-points that symmetry leaves distinct, and misses further points near the edges by about 2 meV. The crystal's lattice planes lie up to 11.1 Å apart, so each k-point near a band edge was put on a line of 12 across the zone, at right angles to those planes. As a check, the sums were repeated with lines of half as many, and with a Fourier series that is smoother from one line to the next, each time with other random shifts. That changes the given tables of Seebeck coefficients and conductivities by 4% or less, with a coefficient's size taken as at least 86 μV/K and at most 500.", "The highest power factor is sought among the dopings of 10¹⁷ to 10²¹ per cm³ that give the coefficient the carriers' own sign, and leave the Fermi level within 0.5 eV of the gap. At 300, 600 and 900 K it is still rising at one of those limits.", "The remaining notes are on the crystal's structure and ground state.", "The crystal's structure is within 0.1 Å of space group Pbcm.", "The crystal lies 19 meV per atom above another structure of this formula, a measured one (COD 1528966) in space group P2_1/c."]}, "run_times": {"this_property": ["r²SCAN+SOC single point with band energies, 7 runs (48 atoms, 18 k-points): from 29 s (bands at 5 k-points) to 3.4 min (bands at 33 k-points) on 16 vCPUs, summing to 14 min.", "Gaussian-process model of a hybrid's correction to the bands, 4 runs: 1 to 3 s each on 4 vCPUs, summing to 8 s.", "HSE06+SOC single point with band energies, 7 runs (48 atoms, 8 k-points, bands at 6 k-points, light settings): 11 to 28 min each on 8 vCPUs (Intel Xeon), summing to 2.5 h.", "r²SCAN+SOC single point with band energies, 3 runs (48 atoms, 18 k-points, bands at 35 k-points): 2.3 to 5.2 min each on 16 vCPUs (Intel Xeon), summing to 12 min.", "BoltzTraP2, band interpolation and Boltzmann transport, 3 runs (48 atoms, 32 bands): from 11 s to 14 s (both of those: 232 irreducible k-points) on 4 vCPUs (AMD EPYC), summing to 37 s.", "BoltzTraP2, band interpolation and search for valleys (48 atoms, 32 bands, 133 irreducible k-points): 1 s on 4 vCPUs (AMD EPYC).", "Together these used 27 vCPU-hours."]}}